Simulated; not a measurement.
{"formula": "PbBiO2Cl", "space_group": "Cmcm", "property": "an insulator's optical gap, which is its quasiparticle gap less the exciton's binding", "method": {"name": "G₀W₀ with the Wannier–Mott model, starting from the crystal as relaxed in r²SCAN", "program": "dft", "as_run": ["Optical gap by G₀W₀, with the Wannier–Mott model in place of the Bethe–Salpeter equation, in the DFT code, from r²SCAN's states on its structure from r²SCAN. Spin–orbit coupling, phonons and the ions' screening are left out."], "by_quantity": ["optical gap: G₀W₀ and the Wannier–Mott model, for the lowest exciton, which may be dark or indirect; with the binding by the Wannier–Mott model"], "in_general": "The lowest singlet exciton's binding energy is taken off G₀W₀'s gap from r²SCAN, which copper can make 1 eV too low. Spin–orbit coupling, phonons and the ions' screening are left out. The result missed 45 measured optical gaps above 3 eV by 0.4 eV on average, against HSE06's 0.8. It was 0.3 eV too high in d⁰ and f⁰ oxides under 5 eV, probably partly because our basis is incomplete, and averaged 0.3 too low above 5 eV. The DFT code calculates the quasiparticle levels and solves the equation. Our own scripts extrapolate both in k-points and basis, subtract the binding from the gap, and use the Wannier–Mott formula for an exciton that is too wide.", "caveats": ["No parameter was fitted to measurement, but r²SCAN is G₀W₀'s usual start here because it came nearest to measured gaps in tests, which may have included this crystal."]}, "notes": ["Optical gap by G₀W₀, with the Wannier–Mott model in place of the Bethe–Salpeter equation, in the DFT code, from r²SCAN's states on its structure from r²SCAN. Spin–orbit coupling, phonons and the ions' screening are left out."], "caution": "Some of these results are doubtful; see the notes after them.", "structure": {"cell": {"a": 5.649, "b": 12.501, "c": 5.592}, "sites": [["Pb", "4c", 0, 0.1064, 0.25], ["Bi", "4c", 0, 0.4118, 0.25], ["O", "8e", 0.2634, 0, 0], ["Cl", "4c", 0, 0.7549, 0.25]], "relaxed_in": "r²SCAN", "starting_structure": "a measured one from the Crystallography Open Database"}, "values": {"optical_gap_by_G₀W₀_and_the_Wannier–Mott_model_in_eV": "3.34 (with the binding by the Wannier–Mott model)", "energy_of_the_lowest_direct_exciton_by_G₀W₀_and_the_Wannier–Mott_model_in_eV": 3.36, "excess_of_the_least_direct_gap_over_the_band_gap_by_G₀W₀_before_the_exciton_in_eV": 0.02, "binding_energy_of_the_exciton_that_the_optical_gap_counts_in_eV": "0.15 (by the Wannier–Mott model)", "band_gap_by_G₀W₀_before_the_exciton_in_eV": 3.49, "is_found_to_have_a_dark_or_weak_lowest_exciton_with_no_bright_line_within_0.4_eV_(counted_as_no_if_its_brightness_isn't_calculated)": false}, "notes_on_the_results": {"notes": ["Band gap by G₀W₀: 3.49 eV, indirect, from a point near k = (0.12, 0, 0.12) to Γ. At their nearest, the two edges' k-points lie 0.20 Å⁻¹ apart. The least direct gap is 3.51 eV, at Γ. In r²SCAN the valence-band top lies elsewhere, at a point near k = (0.58, 0, 0.42). G₀W₀ puts the band there 0.14 eV below its own top. Here k is in the reciprocal axes of the conventional cell.", "The exciton is too wide for the equation's k-meshes, so its binding there isn't settled. The Wannier–Mott model stands in, with r²SCAN's masses and an electronic permittivity of 5.21 by perturbation theory. It gives a binding energy of 0.15 eV. The exciton's brightness isn't calculated.", "Optical gap: 3.34 eV, with a numerical error of about 0.14 eV. The binding energy is taken off the band gap, which lies a little under the least direct one.", "Spin–orbit coupling narrows r²SCAN's gap by 0.19 eV, which isn't included."], "on_the_method": {"caveats": ["The exciton is too wide for the equation's k-meshes, so its binding there isn't settled. The Wannier–Mott model stands in, with r²SCAN's masses and an electronic permittivity of 5.21 by perturbation theory. It gives a binding energy of 0.15 eV."], "uncertainty_of_the_calculation": {"optical gap": "0.14 eV"}}}, "run_times": {"this_calculation": ["G₀W₀@r²SCAN quasiparticle energies with their ground state, 4 runs (10 atoms): from 7 s (4 k-points, 496 bands, 100 eV screening cutoff) to 23 s (4 k-points, 1,014 bands, 165 eV screening cutoff) on 4 vCPUs, summing to 60 s.", "G₀W₀@r²SCAN quasiparticle energies with their ground state, 2 runs (10 atoms): 16 s (48 k-points, 496 bands, 100 eV screening cutoff) and 27 s (4 k-points, 1,944 bands, 260 eV screening cutoff) on 16 vCPUs.", "r²SCAN single point with band energies, 4 runs (10 atoms): from 5 s (48 k-points, bands at 2 k-points) to 10 s (200 k-points, bands at 53 k-points) on 4 vCPUs (AMD EPYC), summing to 28 s.", "r²SCAN DFPT permittivity and Born charges with their ground state (10 atoms, 120 k-points, 480-point k-mesh for the field's response in a reduced basis, 800-point k-mesh for the sum of the electric susceptibility): 2.4 min on 16 vCPUs (AMD EPYC).", "BSE@r²SCAN singlet and triplet excitons with their ground state and RPA screening, 4 runs (10 atoms, 6 valence and 3 conduction bands, 159 empty bands in the screening, 50 eV screening cutoff): from 12 s (36 k-points) to 3.7 min (162 k-points) on 16 vCPUs (AMD EPYC), summing to 4.7 min.", "r²SCAN+SOC single point with band energies (10 atoms, 48 k-points, with a search for the band edges over many further k-points): 24 s on 16 vCPUs (AMD EPYC).", "Together these used 2.3 vCPU-hours."]}}